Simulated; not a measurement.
{"formula": "In4Se3S", "space_group": "P6_3mc", "property": "core-level shift in X-ray photoemission", "of": {"line": "In 3d", "reference": "indium, in space group 139"}, "method": {"name": "r²SCAN without spin–orbit coupling, with a core electron taken out of one atom in a supercell of 144 atoms, and the valence electrons relaxed (ΔSCF). Our own script subtracts the reference crystal's result", "program": "VASP 6.6.1, with our DFT code and pydefect 0.10.1 for a charged supercell's images", "known_error": "In our tests on 31 lines of mostly covalent crystals with a gap and no oxygen or halogen, it missed the measured shifts by 0.3 eV on average, usually too high, and by about 0.9 in diamond, AlN and ZnS, while in ionic oxides most shifts were about 1 eV too high."}, "notes": ["The hole leaves the supercell charged. The screening part includes a correction of +0.06 eV for its periodic images, with the electrons' permittivity of 6.6 to 7.1 that our DFT code gives in r²SCAN.", "Counted from the valence band's top, as the known error's measurements of such crystals are too, a shift tells as much of that top as of the atom's charge. Counted from the Fermi level, as most spectra are, the line would lie higher by up to that top's real distance from the conduction band. The top is r²SCAN's, whose error differs between kinds of state, so a small shift between two crystals with unlike tops may be the functional's.", "The sites of In are numbered as the structure lists them, and a value without a site is the mean over its atoms.", "A positive shift is a higher binding energy than the reference's. The initial-state part is from the level's depth in the ground state, and the screening part is positive where the hole is screened less well than in the reference. Satellites, vibrations and surfaces are left out.", "The level's depth is from the crystal's own cell, and the screening part from two runs of the supercell with the same settings, with the hole and without. There the hole's atom is a species of its own, and the others may have softer PAW files.", "The reference was calculated at its measured structure."], "caution": "The crystal's structure or ground state is in some doubt; see the notes after the results.", "structure": {"cell": {"a": 3.981, "c": 33.458}, "sites": [["In", "2a", 0, 0, 0], ["In", "2a", 0, 0, 0.0834], ["In", "2b", "1/3", "2/3", 0.2467], ["In", "2b", "1/3", "2/3", 0.3299], ["Se", "2a", 0, 0, 0.2083], ["Se", "2a", 0, 0, 0.3684], ["Se", "2b", "1/3", "2/3", 0.9615], ["S", "2b", "1/3", "2/3", 0.1164]], "relaxed_in": "r²SCAN+rVV10", "starting_structure": "a calculated one, made by putting other elements into a structure from the Materials Project or the Crystallography Open Database and relaxing it with the learned potential PET-OMat"}, "values": {"binding_energy_from_the_valence_band_top_eV": 444.41, "binding_energy_shift_eV": 0.51, "initial_state_part_eV": -0.32, "screening_part_eV": 0.82, "binding_energy_from_the_valence_band_top_by_site_eV": {"In1": 444.39, "In2": 444.56, "In3": 444.34, "In4": 444.34}, "binding_energy_shift_by_site_eV": {"In1": 0.49, "In2": 0.66, "In3": 0.44, "In4": 0.44}, "initial_state_part_by_site_eV": {"In1": -0.32, "In2": -0.21, "In3": -0.37, "In4": -0.36}, "screening_part_by_site_eV": {"In1": 0.81, "In2": 0.87, "In3": 0.81, "In4": 0.81}, "counted_from": "the valence band's top", "reference_counted_from": "the Fermi level"}, "ground_state": {"method": "r²SCAN+rVV10", "program": "our DFT code", "energy_above_hull_meV_per_atom": 8, "magnetic_order": "none"}, "notes_on_the_results": {"notes": ["The remaining notes are on the crystal's structure and ground state.", "At its size, the gap in r²SCAN+rVV10 is typically 20 to 40% too narrow, by our tests, and can be under half the real one."]}, "run_times": {"this_property": ["Our DFT code, r²SCAN DFPT permittivity and Born charges with their ground state (16 atoms, 162 k-points, 162-point k-mesh for the density and further k-points of its own for the field's response): 72 s on 16 vCPUs (AMD EPYC).", "pydefect, image-charge correction: 2 s on 4 vCPUs (AMD EPYC).", "Its runs, timed or not, include those on its reference."]}}